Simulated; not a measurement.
{"formula": "LiO2", "space_group": "Pbca", "property": "relaxed structure and formation energy", "method": {"name": "r²SCAN", "program": "dft", "known_error": "On oxides and halides in our tests, it missed measured formation enthalpies by 0.07 eV per atom and volumes by 1% on average. Its competing phases and elements may have used any of our builds. Put on one zero, their energies agreed within 0.13 meV per atom in nine of ten, but about one magnetic run in fifty ended in another state."}, "notes": ["The hull is built from a list of measured and predicted phases of these elements, in the same method. Most of those were relaxed by a learned potential and then loosely by DFT, which in a few left the potential's cell as it was.", "A label such as O1 counts that element's sites, in the structure's order.", "The formation energy is relative to bcc Li and O₂ molecules."], "caution": "Some of these results are doubtful; see the notes after them.", "values": {"formation_energy_eV_per_atom": -0.931, "energy_above_hull_meV_per_atom": 97, "cohesive_energy_eV_per_atom": 3.35, "band_gap_eV": 0.52, "gap_is_direct": true, "least_direct_gap_eV": 0.52, "density_g_per_cm3": 2.29, "volume_Å3_per_atom": 9.4, "magnetic_order": "none", "dimensions_of_bonding": 3, "is_polar": false, "nearest_neighbours_Å": {"O–O": 1.33, "Li–O": 1.98}, "neighbours": {"Li": "5 O at 1.98 to 2.14 Å [2 more O at 2.73 to 2.76 Å]", "O1": "1 O at 1.33 Å and 2 Li at 1.99 and 2.02 Å", "O2": "1 O at 1.33 Å and 3 Li (1 at 1.98, 1 at 2.03 and 1 at 2.14 Å)"}, "shortest_distances_of_other_pairs_Å": {"Li–Li": 3.11}, "lowest_mixture_of_other_formulas": [{"formula": "Li2O2", "space_group": "P6_3/mmc", "share_of_atoms": 0.667, "formation_energy_eV_per_atom": -1.528, "structure_is_from": "the Materials Project"}, {"formula": "O2", "space_group": "C2/m", "share_of_atoms": 0.333, "formation_energy_eV_per_atom": -0.028, "structure_is_from": "the Materials Project"}], "energy_above_that_mixture_meV_per_atom": 97}, "measured": ["Measured on LiO2 (Fm-3m): volume 8.59 Å³/atom (diffraction)."], "structure": {"cell": {"a": 5.138, "b": 5.957, "c": 7.368}, "sites": [["Li", "8c", 0.0873, 0.2008, 0.12], ["O", "8c", 0.0888, -0.0059, 0.3374], ["O", "8c", 0.242, 0.0402, 0.4774]], "relaxed_in": "r²SCAN", "before_relaxation": {"source": "a guess, made by putting other elements into another crystal's structure, and relaxing or resizing it with learned potentials", "space_group": "Pbca", "cell": {"a": 4.687, "b": 5.812, "c": 8.024}, "sites": [["Li", "8c", 0.1381, 0.1991, 0.1162], ["O", "8c", 0.0414, 0.0249, 0.3398], ["O", "8c", 0.2499, 0.0577, 0.449]]}}, "notes_on_the_results": {"notes": ["DFT reaches this structure both by itself and after a learned potential has taken the relaxation's first steps. No distortion of lower symmetry was looked for, except any that an order of spins or orbitals brings, so the crystal may be unstable against one.", "With a gap as narrow as this crystal's, r²SCAN can put the wrong valley lowest, as it does in Ge.", "Through its 5 O, Li shares an edge with 1 Li, and corners with 6 Li (Li–O–Li 99 to 131°).", "Another structure of this formula, one from the Materials Project in space group Pnnm, lies 56 meV per atom below the crystal. That structure has a formation energy of −0.988 eV per atom and 8.9 Å³ per atom, and is listed with 6 atoms in its primitive cell. On its own mesh of k-points, that structure's gap is 0.4 eV in r²SCAN (a full calculation may find another magnetic order, and a gap that differs by about 1 eV). The Materials Project or the COD lists a sample in that space group.", "No moments survive from a start with parallel spins.", "The band gap is direct, at Γ.", "At its size, the gap in r²SCAN is typically 20 to 40% too narrow, by our tests, and can be under half the real one."]}, "run_times": {"relaxation_and_ground_state": ["The learned potential PET-MAD, first guess at the structure, which DFT may not use (24 atoms): 16 s on 4 vCPUs (Intel Xeon).", "r²SCAN single point, 3 runs (24 atoms): from 15 s (180 k-points) to 18 s (54 k-points, spin-polarised) on 4 vCPUs (AMD EPYC), summing to 50 s.", "r²SCAN relaxation, 3 runs (24 atoms): from 4 s (54 k-points, 2 steps) to 10 s (72 k-points, 11 steps) on 16 vCPUs (AMD EPYC), summing to 23 s.", "r²SCAN single point with band energies (24 atoms, 96 k-points, bands at 125 k-points): 9 s on 16 vCPUs (AMD EPYC).", "r²SCAN single point with band energies (24 atoms, 96 k-points, bands at 4 k-points): 10 s on 4 vCPUs (AMD EPYC).", "Together these used 14 vCPU-minutes."]}}